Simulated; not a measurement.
{"formula": "Yb2Ge", "space_group": "Pnma", "property": "orbital make-up of the electronic states", "method": {"name": "r²SCAN, with Löwdin's projections of the states", "program": "our DFT code", "known_error": "In our tests on 61 crystals, our DFT code and VASP agreed within 0.05 eV on a centre and 1 point on a share nine times in ten, but another choice of orbitals often changes a share by 10 to 60% of itself, and typically moves a centre by 0.1 eV, or by 0.3 for an early metal's d and 0.7 for a metal's p."}, "notes": ["Our DFT code projects the states on free atoms' orbitals, made orthogonal by Löwdin's method, and our own script averages over energy, so counts and shares are approximate.", "A shell's centre is the mean energy of the middle 80% of its filled states, over all its element's atoms, and its marks are the means around their 10% and 90% points. Its count includes its share of the bonds, so a formally empty shell has one too.", "Energies are from the Fermi level, and states are counted down to −12 eV, or −17 for Yb 5d, Ge 4s and Ge 4p. A shell may have gaps between its marks, so its centre is a mean and needn't be a level. Weight in a distant band can pull a mark far out, and the centre too.", "Densities of states are of both spins, and are converged to about 5%, except beside narrow peaks and in dips. Those at the Fermi level are averaged over about 0.1 eV, so beside a steep edge they take in its tail.", "The rest of the states lies in shells that aren't named, such as most elements' outer s, or in no orbital, as between the atoms. Most metals' empty p shells aren't projected on, so their neighbours' counts and shares take in part of that weight.", "The d shell of Yb is wide enough to take in part of the neighbours' states, so its weight in the filled states and at the Fermi level can be too high.", "These states are calculated without spin–orbit coupling, which would split Yb 4f.", "The remaining notes are on the crystal's structure and ground state.", "r²SCAN binds trivalent Yb too weakly, by about 0.6 eV for each Yb atom beyond its usual error, and divalent YbCl₂ by 0.4, in our tests against measurement. It also puts Yb's filled 4f levels too high, which narrows the gap of a compound of divalent Yb or closes it."], "caution": "Some of these results are doubtful; see the notes after them.", "structure": {"cell": {"a": 7.314, "b": 4.703, "c": 8.976}, "sites": [["Yb", "4c", 0.0246, 0.25, 0.1816], ["Yb", "4c", 0.1543, 0.25, 0.5725], ["Ge", "4c", 0.2463, 0.25, 0.8907]], "relaxed_in": "r²SCAN", "starting_structure": "a measured one from the Crystallography Open Database"}, "values": {"filled_shells": {"Yb 5d": {"electrons_per_atom": 1.6, "centre_eV": -2.93, "lower_mark_eV": -8.4, "upper_mark_eV": -0.5}, "Yb 4f": {"electrons_per_atom": 13.8, "centre_eV": -0.29, "lower_mark_eV": -0.4, "upper_mark_eV": -0.2}, "Ge 4s": {"electrons_per_atom": 1.2, "centre_eV": -8.44, "lower_mark_eV": -8.9, "upper_mark_eV": -7.2}, "Ge 4p": {"electrons_per_atom": 3.1, "centre_eV": -2.17, "lower_mark_eV": -3.6, "upper_mark_eV": -1.2}}, "states_at_the_fermi_level_per_eV_per_atom": 0.42, "mean_states_per_eV_per_atom_in_ranges_from_the_fermi_level": {"−1.5 to 0 eV": 6.4, "−0.3 to 0 eV": 17.86, "0 to 0.3 eV": 0.25, "0 to 1.5 eV": 0.86}, "shares_at_the_fermi_level_percent": {"Yb 4f": 84, "Yb 5d": 9, "Ge 4p": 6, "the rest": 1}, "states_at_the_fermi_level_per_eV_per_atom_of_its_element": {"Yb 5d": 0.056, "Yb 4f": 0.53, "Ge 4s": 0.002, "Ge 4p": 0.08}}, "ground_state": {"method": "r²SCAN", "program": "our DFT code", "energy_above_hull_meV_per_atom": 0, "magnetic_order": "none"}, "notes_on_the_results": {"notes": ["Averaged over about 0.1 eV, the curve that gives the ranges' means has 0.858 at its own Fermi level, so the figures at the Fermi level depend much on how the states are smeared and sampled.", "Within 1.5 eV of the Fermi level the density of states, per eV and atom and averaged over about 0.1 eV, is highest (37.51) at −0.30 eV. It stays above half of that from −0.42 to −0.18 eV. Unaveraged, it is under 0.002, as in a gap or a very light band, from about −1.04 to −0.64 eV.", "The remaining notes are on the crystal's structure and ground state.", "Its volume ends 6% smaller than in the measured structure from which it began, which is beyond the usual error.", "Learned potentials relaxed some other structures of this formula and put them higher, and DFT didn't calculate them, so one may still be lower.", "Spin–orbit coupling takes the ground state's density of states at the Fermi level from 0.42 to 3.97 per eV per atom. So large a change may come from a sharp peak, and is then unreliable."]}, "run_times": {"this_property": ["Our DFT code, r²SCAN single point with density of states (12 atoms, 160 k-points, 1,008-point k-mesh for the density of states): 65 s on 16 vCPUs (AMD EPYC)."]}}